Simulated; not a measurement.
{"formula": "Al4C3", "space_group": "R-3m", "property": "Raman spectrum", "method": {"name": "harmonic modes at Γ, from force constants, Born charges and Raman tensors by perturbation theory in r²SCAN, with Placzek's formula for a powder's areas at 532 nm and 300 K, off resonance", "program": "The DFT code, with our own scripts for the modes, their symmetries and their areas", "known_error": "In our tests on 40 insulators, half of 110 measured Raman lines were met within 1.4%, and nine in ten within 7%; the line of largest area was the one that is measured strongest in 8 of 10 crystals (whose spectra we took from memory), and no efficiency was set against a measured one."}, "notes": ["Strongest means of largest area. Widths aren't calculated, and a narrow line may stand taller.", "The remaining notes are on the crystal's structure and ground state.", "The gap in r²SCAN is typically 20 to 30% too narrow, by our tests."], "caution": "Some of these results are doubtful; see the notes after them.", "values": {"lines_allowed_by_symmetry": 6, "strongest_line_cm-1": 883, "strongest_line_percent_of_area": 46, "strongest_line_efficiency_1e-9_per_cm_per_sr": 550, "total_efficiency_1e-9_per_cm_per_sr": 1200, "lines": [{"frequency_cm-1": 259, "symmetry": "Eg", "area_percent_of_strongest": 16, "kinetic_energy_and_motion": "Al 88%"}, {"frequency_cm-1": 297, "symmetry": "Eg", "area_percent_of_strongest": 6, "kinetic_energy_and_motion": "Al 83%, C 17%"}, {"frequency_cm-1": 355, "symmetry": "A1g", "area_percent_of_strongest": 22, "kinetic_energy_and_motion": "Al 95%"}, {"frequency_cm-1": 501, "symmetry": "A1g", "area_percent_of_strongest": 65, "kinetic_energy_and_motion": "Al 82%, C 18%"}, {"frequency_cm-1": 731, "symmetry": "Eg", "area_percent_of_strongest": 7, "kinetic_energy_and_motion": "C 71%, Al 29%; stretches Al–C"}, {"frequency_cm-1": 883, "symmetry": "A1g", "area_percent_of_strongest": 100, "kinetic_energy_and_motion": "C 77%, Al 23%; stretches Al–C"}], "optical_modes_by_where_symmetry_allows_them": {"Raman": "3A1g + 3Eg", "infrared": "3A2u + 3Eu"}, "mean_electronic_permittivity": 7.24}, "structure": {"cell": {"a": 3.337, "c": 24.948}, "sites": [["Al", "6c", 0, 0, 0.1301], ["Al", "6c", 0, 0, 0.2935], ["C", "3a", 0, 0, 0], ["C", "6c", 0, 0, 0.2168]], "relaxed_in": "r²SCAN", "starting_structure": "a measured one from the Crystallography Open Database"}, "measured": ["The measured highest Raman-active phonon that isn't an LO mode is 864 cm⁻¹, the highest of six Raman-active modes, at room temperature, by Raman spectroscopy, on a powder (Kennedy et al., Green Chemistry, 2015).", "A measured frequency includes anharmonicity, which a harmonic one leaves out, and a mode that the measurement doesn't see can lie higher."], "ground_state": {"method": "r²SCAN", "program": "dft", "energy_above_hull_meV_per_atom": 0, "magnetic_order": "none"}, "notes_on_the_results": {"notes": ["With a least direct gap of only 2.40 eV in r²SCAN, the Raman strengths are rough, and in our test a gap of 1.2 eV gave ZnO the wrong strongest line. They grow fast as a gap narrows, so any error in the gap shows in them, and a laser of 2.33 eV that is near the real gap, or above it, gives other strengths, by resonance.", "A separate calculation of its harmonic spectrum, by frozen waves, found no imaginary mode at its own wavevectors."]}, "run_times": {"this_property": ["r²SCAN DFPT Γ-point phonons, permittivity and Born charges with their ground state (7 atoms, 256 k-points, 256-point k-mesh for the field's response in a reduced basis): 94 s on 16 vCPUs (Intel Xeon).", "r²SCAN DFPT Raman tensors and χ⁽²⁾ with their ground state (7 atoms, 121 k-points, 864-point k-mesh for the field's response in a reduced basis): 4.0 min on 16 vCPUs (AMD EPYC).", "Together these used 88 vCPU-minutes."]}}